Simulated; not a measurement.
{"formula": "V2Pt3", "space_group": "I4/mmm", "property": "magnetic moments under pressure", "method": {"name": "r²SCAN, from cells of slightly less and more volume with the shape and atoms relaxed, at 0 K", "program": "dft", "known_error": "In our tests of r²SCAN on three strongly magnetic metals, the net moment's fall with pressure was within 12% of the measured one in two of them, but three times too small in YFe₂, and in 29 crystals whose d ln m/d ln V was 1 or more, another meta-GGA found no magnetic order in half, and typically differed by a factor of two in the rest."}, "notes": ["r²SCAN can give V, Cr or Mn moments that are too large, or that the real metal lacks, and may then make it far too soft. In one test, on ten metals in which a third or more of the atoms were of those elements and had at least 1 μB, three bulk moduli were 24 to 43% below the measured ones, and the rest within 18%.", "The values leave out spin–orbit coupling."], "caution": "The crystal's structure or ground state is in some doubt; see the notes after the results.", "structure": {"cell": {"a": 2.724, "c": 19.424}, "sites": [["V", "4e", 0, 0, 0.4007], ["Pt", "2a", 0, 0, 0], ["Pt", "4e", 0, 0, 0.1936]], "relaxed_in": "r²SCAN", "starting_structure": "a calculated one from the Alexandria database"}, "values": {"log_moment_slope_with_log_volume": 4.92, "hydrostatic_bulk_modulus_GPa": 225}, "ground_state": {"method": "r²SCAN", "program": "dft", "energy_above_hull_meV_per_atom": 29, "magnetic_order": "antiferromagnetic"}, "notes_on_the_results": {"notes": ["With 2% less and more volume (steps of 0.02 in ln V), and the shape and atoms relaxed, in the same magnetic order, the pressure changes by +4.77 and −4.25 GPa, which is a bulk modulus of 225 GPa. Each 1% of volume changes a by 0.34% and c by 0.33%.", "The integral of the spin density's size, which is 0.47 μB per atom, changes by −9.76% when squeezed and by +9.91% when stretched, so d ln m/d ln V is 4.92.", "The remaining notes are on the crystal's structure and ground state.", "Only some starts reach its moments, and DFT often gives such a metal moments that the real one lacks, so this one's may not be real."]}, "run_times": {"this_property": ["r²SCAN relaxation in a fixed cell, 6 runs (10 atoms, 640 k-points, spin-polarised): from 16 s (3 steps) to 27 s (2 steps) on 16 vCPUs, summing to 2.0 min."]}}